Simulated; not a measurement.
{"formula": "CoPuO4(OH)2", "space_group": "P-1", "property": "band gap", "method": {"name": "HSE06, without phonons or spin–orbit coupling", "program": "dft", "known_error": "We have no test on such magnets, and in our tests on four magnetic dioxides of actinides HSE06 missed the measured gap by 0.3 eV on average."}, "notes": ["The least direct gap is taken within one spin.", "HSE06's band edges were sought on its k-mesh, at points where the ground state's bands lie at or near their edges, and where its own levels pointed to a narrower gap. So a place that symmetry doesn't fix is usually taken from those bands, and is only rough.", "Excitations within a partly filled d shell can absorb light far below this gap.", "Spin–orbit coupling, which is left out, splits a partly filled f shell, and may change this gap markedly.", "Coordinates of k are in the reciprocal axes of the conventional cell.", "The remaining notes are on the crystal's structure and ground state.", "A partly filled 5f shell has several states in r²SCAN, and a calculation can end in one that is up to 0.1 eV per atom above the lowest, with another gap and another ranking of the magnetic orders.", "r²SCAN puts the filled 5f levels of plutonium too high and the empty ones too low, so the real gap may be much wider than r²SCAN's, as it was by 1.5 to 2 eV in our tests of three dioxides.", "r²SCAN+U can choose the wrong magnetic order, or give one to a crystal that really has none."], "caution": "Some of these results are doubtful; see the notes after them.", "structure": {"cell": {"a": 4.918, "b": 4.992, "c": 5.471, "alpha": 62.69, "beta": 89.79, "gamma": 64.8}, "sites": [["Co", "1a", 0, 0, 0], ["Pu", "1f", 0.5, 0, 0.5], ["O", "2i", 0.0664, 0.5471, 0.2275], ["O", "2i", 0.2621, 0.8555, 0.7429], ["O", "2i", 0.3781, 0.8759, 0.26], ["H", "2i", 0.1208, 0.4726, 0.7833]], "relaxed_in": "r²SCAN+U (U = 2.3 eV on Co)", "starting_structure": "a calculated one from the Alexandria database"}, "values": {"band_gap_eV": 2.65, "gap_type": "between opposite spins", "valence_top_at": "near k = (0.2, −0.08, 0.2)", "conduction_bottom_at": "zone-boundary point k = (0.5, 0, 0)", "least_direct_gap_eV": 2.78, "least_direct_gap_at": "Γ", "band_gap_with_spin_orbit_eV": null, "sizes_of_the_largest_moments_within_atomic_spheres_μB": {"Co": 3.04, "Pu": 1.27}}, "ground_state": {"method": "r²SCAN+U", "program": "dft", "energy_above_hull_meV_per_atom": 110, "band_gap_eV": 1.26, "band_gap_with_spin_orbit_eV": 1.09, "magnetic_order": "ferromagnetic", "kind_of_order_is_decided_in_this_method": false}, "notes_on_the_results": {"notes": ["The valence top is in the majority spin, and the conduction bottom in the other.", "HSE06's state is the lower of two that were found with the d or f orbitals filled differently, by 30 meV per atom.", "HSE06 with spin–orbit coupling isn't set up here for magnets. The change that the coupling makes in r²SCAN+U would leave a gap of 2.49 eV, but what it does to this partly filled shell there needn't hold in HSE06.", "The remaining notes are on the crystal's structure and ground state.", "The ground state's moments on plutonium are the spins alone, without the orbital moments that spin–orbit coupling brings. The real moments on plutonium, and their order, may be quite different, or they may vanish."]}, "run_times": {"this_property": ["HSE06 single point with band energies, 2 runs (10 atoms, 80 k-points, bands at 9 k-points, spin-polarised): 6.5 to 10 min each on 16 vCPUs (Intel Xeon).", "PBEsol+U single point, 2 runs (10 atoms, 3×3×3 k-mesh, spin-polarised): 3 to 6 s each on 4 vCPUs (AMD EPYC).", "PBEsol+U search for the lowest filling of the orbitals (10 atoms, 3×3×3 k-mesh, spin-polarised, light settings): 20 s on 4 vCPUs (AMD EPYC).", "Together these used 4.5 vCPU-hours."]}}